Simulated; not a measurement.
{"formula": "Rh2MoIn", "space_group": "P4/mmm", "property": "Bader charges", "method": {"name": "r²SCAN, with Bader's analysis of the density", "program": "our DFT code", "known_error": "In our tests on over 100 crystals, our DFT code's and VASP's mean charges of an element differed by 0.01 e in the median, and by about 0.3 e at most, in perchlorates, where our DFT code's match a calculation with all the electrons."}, "notes": ["A Bader charge is not an oxidation state: in a salt it's usually smaller, and in an alloy it also counts how the atoms share the space.", "Our own script averages the atoms' charges, and gives any maximum of the density on a bond between two like atoms of a non-metal or metalloid to those atoms.", "Electrons between the atoms, as in an electride, count as an atom's unless the density has a maximum there."], "values": {"mean_charges_e": {"Rh": -0.66, "Mo": 0.8, "In": 0.53}, "mean_basin_volumes_Å3": {"Rh": 16.6, "Mo": 13.5, "In": 15.1}}, "structure": {"cell": {"a": 2.867, "c": 7.528}, "sites": [["Rh", "2g", 0, 0, 0.2376], ["Mo", "1c", 0.5, 0.5, 0], ["In", "1d", 0.5, 0.5, 0.5]], "relaxed_in": "r²SCAN", "starting_structure": "a calculated one from the Alexandria database"}, "ground_state": {"method": "r²SCAN", "program": "our DFT code", "energy_above_hull_meV_per_atom": 57, "magnetic_order": "none"}, "run_times": {"this_property": ["Our DFT code, r²SCAN single point with Bader charges (4 atoms, 3,468 k-points): 16 s on 4 vCPUs (AMD EPYC)."]}}